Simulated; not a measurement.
{"formula": "BaHgPdF6", "space_group": "C2", "property": "spin–orbit splittings at the band edges", "method": {"name": "r²SCAN with spin–orbit coupling", "program": "dft", "known_error": "In our tests on 11 semiconductors with no atom heavier than tellurium, r²SCAN's split-off energies were typically 5% under the measured ones (in Carrier and Wei, arXiv:cond-mat/0403409), while its gaps are usually too narrow, and its spin splittings have had only one test against measurement (Sakano et al., arXiv:1205.3005)."}, "notes": ["The bands, and so the gap, were made self-consistent with spin–orbit coupling, with no atom moved.", "Coordinates of k are in the reciprocal axes of the conventional cell.", "The remaining notes are on the crystal's structure and ground state.", "In our tests on compounds of Rh, Ir, Pd, Pt or Au with oxygen or a halogen, the gap in r²SCAN was typically 30 to 50% narrower than HSE06's, which may itself be too wide."], "caution": "Some of these results are doubtful; see the notes after them.", "values": {"r²SCAN_gap_without_the_coupling_eV": 2.19, "r²SCAN_gap_with_the_coupling_eV": 2.14, "valence_top_at": "near k = (0.08, 0, −0.04)", "conduction_bottom_at": "near k = (0, 0.4, 0.5)", "valence_spin_splitting_meV": 2, "valence_spin_splitting_coefficient_α_eV_Å": "under 0.05", "conduction_spin_splitting_meV": 10}, "structure": {"cell": {"a": 8.087, "b": 5.692, "c": 7.687, "beta": 120.31}, "sites": [["Ba", "2a", 0, 0, 0], ["Hg", "2b", 0, 0.2996, 0.5], ["Pd", "2b", 0, 0.8005, 0.5], ["F", "4c", 0.126, 0.2969, 0.8115], ["F", "4c", 0.1521, 0.8063, 0.368], ["F", "4c", 0.2263, 0.8004, 0.7675]], "relaxed_in": "r²SCAN", "starting_structure": "a calculated one from the Alexandria database"}, "ground_state": {"method": "r²SCAN", "program": "dft", "energy_above_hull_meV_per_atom": 29, "magnetic_order": "none"}, "notes_on_the_results": {"notes": ["Without the coupling, the valence edge at Γ has three levels within 387 meV. With it, the second pair of levels there lies 272 meV lower than the first, and the third 504 meV lower. The closest fit to one threefold level has a split-off energy of 266 meV. That doesn't count as a value, since levels so far apart may be unrelated, and fit by chance.", "Without the coupling, the conduction edge isn't a threefold level that lies clear of the other bands, so it gets no split-off energy.", "Spins at the valence edge: the band's two branches lie 2.4 meV apart. The edge lies 0.065 Å⁻¹ from Γ, where time reversal makes them meet, and under 1 meV higher than the band there. Near Γ they have no splitting that is linear in k, or one with a coefficient under 0.05 eV Å. The fit gives about 0.024, which is too small to be resolved here.", "Spins at the conduction edge: the band's two branches lie 10 meV apart, with their spins along [0 1 0]. The edge is a valley away from the k-points at which time reversal makes them meet, so it has no linear coefficient.", "The remaining notes are on the crystal's structure and ground state.", "The crystal's relaxation began in space group P1 with 9 atoms in the primitive cell, and ended within 0.03 Å of the higher symmetry of space group C2."]}, "run_times": {"this_property": ["r²SCAN+SOC single point with band energies (9 atoms, 75 k-points, with a search for the band edges over many further k-points): 39 s on 16 vCPUs (Intel Xeon)."]}}